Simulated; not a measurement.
{"formula": "Zr2Ta3Ir", "space_group": "P6_3/mmc", "property": "surface energy and work function", "of": {"face": "(0 0 0 1)", "terminations": ["half a plane of Zr, with Ir at 0.51 Å beneath it as cut", "half a plane of Zr, with 3 Ta at 1.66 Å beneath it as cut"]}, "method": {"name": "r²SCAN on a slab", "program": "dft", "known_error": "In our r²SCAN tests, work functions were 0.2 eV too low on average and up to 0.7 (37 faces of 16 crystals), and five elements' mean surface energies within 21% of measurement; compounds' are untested."}, "notes": ["The surface stress is rough: in our test on one face of a metal, it went from 0.8 to 1.9 N/m with the mesh and the thickness.", "The cut leaves half of one plane on each side, and a face that ends in a whole plane can have very different values.", "The cut breaks 28.0 Zr–Ta (3.11 to 3.24 Å), 11.2 Ta–Ir (2.70 Å), 7.5 Zr–Zr (3.31 to 3.37 Å) and 5.6 Zr–Ir (3.25 Å) bonds per nm², for the two new faces together.", "The slab's two sides differ, so its energy and stress are their means, and any pair of numbers is in the order of the terminations.", "The slab is bare and stoichiometric. A learned potential (PET-OMat) chose its cut and starting positions, from which r²SCAN relaxed it, with its middle held. A reconstruction may have been missed, and no other thickness was tried.", "The values leave out spin–orbit coupling."], "values": {"mean_surface_energy_J_per_m2": 2.79, "work_function_eV": [3.41, 3.71], "mean_tensile_surface_stress_averaged_over_directions_N_per_m": 2.1, "outer_atoms_move_out_from_slab_middle_A": [{"Zr": -0.23}, {"Zr": -0.23}]}, "structure": {"cell": {"a": 5.564, "c": 8.651}, "sites": [["Zr", "4f", "1/3", "2/3", 0.0587], ["Ta", "6h", 0.8315, 0.663, 0.25], ["Ir", "2a", 0, 0, 0]], "relaxed_in": "r²SCAN", "starting_structure": "a guess, made by putting other elements into another crystal's structure, and relaxing or resizing it with learned potentials", "slab": {"atoms": 48, "thickness_A": 17.3, "surface_cell": {"a": 5.56, "b": 9.64, "gamma": 90.0}}}, "ground_state": {"method": "r²SCAN", "program": "dft", "energy_above_hull_meV_per_atom": 0, "magnetic_order": "none"}, "notes_on_the_results": {"notes": ["Another cut of this face gives 2.88 J/m², as the mean of its two sides.", "Another cut of this face gives 2.89 J/m²."]}, "run_times": {"this_property": ["The learned potential PET-OMat, first guess at the structure, which DFT may not use (12 atoms): 12 s on 4 vCPUs (AMD EPYC).", "The learned potential PET-OMat, screening and relaxations of candidate slabs, 4 runs (at most 112 atoms): from 41 s to 2.6 min (both of those: 1 face) on 16 vCPUs, summing to 6.3 min.", "r²SCAN relaxation in a fixed cell, 7 runs (cell with vacuum): from 34 s (24 atoms, 49 k-points, 6 steps) to 7.3 min (72 atoms, 16 k-points, 8 steps) on 16 vCPUs (Intel Xeon), summing to 20 min.", "r²SCAN single point, 12 runs: from 30 s (12 atoms, 980 k-points) to 3.7 min (36 atoms, 60 k-points, cell with vacuum) on 16 vCPUs (Intel Xeon), summing to 24 min.", "r²SCAN single point (12 atoms, 800 k-points): 31 s on 4 vCPUs (Intel Xeon).", "Together these used 13 vCPU-hours.", "These runs were for 7 cuts of its faces together."]}}